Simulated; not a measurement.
{"material": "amorphous Y₀.₇Nb₀.₃O₁.₈ on 4H-SiC", "family": "amorphous insulators on GaN and silicon carbide", "design": {"channel": "4H-SiC", "host": "Y", "guest": "Nb", "share": 0.3, "nitrogen": 0}, "what": "one periodic stack of amorphous Y₀.₇Nb₀.₃O₁.₈ and 4H-SiC(0001), with two interfaces", "formula": "Nb10Y24C120H24O73Si120", "method": "Quenched from the melt with the learned potential PET-MAD, and partly relaxed in r²SCAN with the channel's inner planes held. The barriers use this stack's line-up, HSE06 edges for the channel, and dielectric-dependent PBE0 edges for the vibrating glass. The channel is two mirrored halves, whose backs are capped with hydrogen and face each other across a gap.", "check_against_measurements": {"summary": "Barriers for holes were compared with 18 photoemission values from three groups, mostly of simple oxides on GaN. A change of insulator within one group's values was 0.63 eV off, against 1.03 eV for predicting no change, but among the metal oxides alone it was hardly better than predicting no change. Barriers for electrons failed the same check (1.6 eV off, no better than no change), and oxynitrides, the interface's own dipole and the other properties are unchecked.", "properties": {"barrier for holes": {"bar": "missed, with an error in a change of 0.63 eV, where 0.5 was allowed and predicting no change gives 1.03", "least_change_taken_as_resolved": "0.65 eV"}}, "failed": {"barrier for electrons": "an error in a change of 1.63 eV, against a bar of 0.50 and 1.60 for predicting no change"}}, "known_limit": "Against 12 measured cases on GaN and SiC, ten of this method's conduction edges were within about 0.8 eV, as often high as low. MgO's was about 3 eV too low, and that of an oxide of Al and Ti 1.5 eV too high. So a change in the barrier for electrons between insulators was no better than predicting none.", "caveats": ["By our own rule, a cell is partly crystallised if its cations' strongest Bragg peak is over half a perfect crystal's. Glassy ones have 0.15 to 0.4 of it, and some lie between.", "The hybrid's gaps of these glasses can miss those of real films by about 2 eV either way. Silica's is 9.9 eV against a measured 8.9 (Afanas'ev and Stesmans, 2000), and MgO's barriers on GaN are 2.3 eV for holes and 0.1 for electrons, against a measured 1.2 and 2.8 (Supardan and colleagues, 2019)."], "quench_ps": 13.8, "partly_crystallised": false, "strongest_bragg_peak_of_the_cations": 0.337, "barriers_ev": {"electrons": -0.09, "holes": 2.368}, "r2scan_gap_at_one_k_point_ev": 1.958, "largest_force_left_ev_angstrom": 0.061, "structure_from_learned_potential": {"lattice_angstrom": [[9.228, 5.328, 0.0], [-9.228, 5.328, 0.0], [0.0, 0.0, 44.532]], "sites_fractional": [["Si", 0.0003, 0.5044, 0.6153], ["Si", 0.1715, 0.8397, 0.6164], ["Si", 0.0033, 0.9979, 0.6161], ["Si", 0.1637, 0.3295, 0.6161], ["Si", 0.3385, 0.6672, 0.6157], ["Si", 0.3339, 0.1665, 0.6147], ["Si", 0.4997, 0.4986, 0.6157], ["Si", 0.666, 0.8313, 0.6158], ["Si", 0.4988, 0.9991, 0.6153], ["Si", 0.6691, 0.3335, 0.6141], ["Si", 0.8277, 0.661, 0.6152], ["Si", 0.8309, 0.1644, 0.6166], ["C", 0.1715, 0.6706, 0.6025], ["C", 0.3341, 0.0012, 0.6007], ["C", 0.1669, 0.1658, 0.6011], ["C", 0.3325, 0.4976, 0.602], ["C", 0.5014, 0.8332, 0.6013], ["C", 0.5012, 0.3338, 0.6015], ["C", 0.6648, 0.6654, 0.6012], ["C", 0.8344, 0.9988, 0.6026], ["C", 0.667, 0.1657, 0.6013], ["C", 0.8335, 0.4999, 0.6004], ["C", 0.9989, 0.8291, 0.6023], ["C", 0.998, 0.3334, 0.6023], ["Si", 0.1679, 0.6678, 0.5594], ["Si", 0.3331, 0.9999, 0.5587], ["Si", 0.1665, 0.1665, 0.5589], ["Si", 0.3331, 0.4995, 0.5592], ["Si", 0.5001, 0.8332, 0.5589], ["Si", 0.5, 0.3335, 0.5588], ["Si", 0.6663, 0.6665, 0.5588], ["Si", 0.8335, 0.9998, 0.5595], ["Si", 0.667, 0.1665, 0.5589], ["Si", 0.8335, 0.5, 0.5585], ["Si", 0.9998, 0.8325, 0.5593], ["Si", 0.9993, 0.3331, 0.5594], ["C", 0.1667, 0.5, 0.5448], ["C", 0.3333, 0.8333, 0.5448], ["C", 0.1667, 1.0, 0.5448], ["C", 0.3333, 0.3333, 0.5448], ["C", 0.5, 0.6667, 0.5448], ["C", 0.5, 0.1667, 0.5448], ["C", 0.6667, 0.5, 0.5448], ["C", 0.8333, 0.8333, 0.5448], ["C", 0.6667, 1.0, 0.5448], ["C", 0.8333, 0.3333, 0.5448], ["C", 0.0, 0.6667, 0.5448], ["C", 0.0, 0.1667, 0.5448], ["Si", 0.1667, 0.5, 0.5023], ["Si", 0.3333, 0.8333, 0.5023], ["Si", 0.1667, 1.0, 0.5023], ["Si", 0.3333, 0.3333, 0.5023], ["Si", 0.5, 0.6667, 0.5023], ["Si", 0.5, 0.1667, 0.5023], ["Si", 0.6667, 0.5, 0.5023], ["Si", 0.8333, 0.8333, 0.5023], ["Si", 0.6667, 1.0, 0.5023], ["Si", 0.8333, 0.3333, 0.5023], ["Si", 0.0, 0.6667, 0.5023], ["Si", 0.0, 0.1667, 0.5023], ["C", 0.1667, 0.6667, 0.4881], ["C", 0.3333, 0.0, 0.4881], ["C", 0.1667, 0.1667, 0.4881], ["C", 0.3333, 0.5, 0.4881], ["C", 0.5, 0.8333, 0.4881], ["C", 0.5, 0.3333, 0.4881], ["C", 0.6667, 0.6667, 0.4881], ["C", 0.8333, 0.0, 0.4881], ["C", 0.6667, 0.1667, 0.4881], ["C", 0.8333, 0.5, 0.4881], ["C", 0.0, 0.8333, 0.4881], ["C", 0.0, 0.3333, 0.4881], ["Si", 0.1667, 0.6667, 0.4458], ["Si", 0.3333, 0.0, 0.4458], ["Si", 0.1667, 0.1667, 0.4458], ["Si", 0.3333, 0.5, 0.4458], ["Si", 0.5, 0.8333, 0.4458], ["Si", 0.5, 0.3333, 0.4458], ["Si", 0.6667, 0.6667, 0.4458], ["Si", 0.8333, 0.0, 0.4458], ["Si", 0.6667, 0.1667, 0.4458], ["Si", 0.8333, 0.5, 0.4458], ["Si", 0.0, 0.8333, 0.4458], ["Si", 0.0, 0.3333, 0.4458], ["C", 1.0, 0.5, 0.4318], ["C", 0.1667, 0.8333, 0.4318], ["C", 0.0, 0.0, 0.4318], ["C", 0.1667, 0.3333, 0.4318], ["C", 0.3333, 0.6667, 0.4318], ["C", 0.3333, 0.1667, 0.4318], ["C", 0.5, 0.5, 0.4318], ["C", 0.6667, 0.8333, 0.4318], ["C", 0.5, 1.0, 0.4318], ["C", 0.6667, 0.3333, 0.4318], ["C", 0.8333, 0.6667, 0.4318], ["C", 0.8333, 0.1667, 0.4318], ["Si", 1.0, 0.5, 0.3892], ["Si", 0.1667, 0.8333, 0.3892], ["Si", 0.0, 0.0, 0.3892], ["Si", 0.1667, 0.3333, 0.3892], ["Si", 0.3333, 0.6667, 0.3892], ["Si", 0.3333, 0.1667, 0.3892], ["Si", 0.5, 0.5, 0.3892], ["Si", 0.6667, 0.8333, 0.3892], ["Si", 0.5, 1.0, 0.3892], ["Si", 0.6667, 0.3333, 0.3892], ["Si", 0.8333, 0.6667, 0.3892], ["Si", 0.8333, 0.1667, 0.3892], ["C", 0.1667, 0.6667, 0.3751], ["C", 0.3333, 0.0, 0.3751], ["C", 0.1667, 0.1667, 0.3751], ["C", 0.3333, 0.5, 0.3751], ["C", 0.5, 0.8333, 0.3751], ["C", 0.5, 0.3333, 0.3751], ["C", 0.6667, 0.6667, 0.3751], ["C", 0.8333, 0.0, 0.3751], ["C", 0.6667, 0.1667, 0.3751], ["C", 0.8333, 0.5, 0.3751], ["C", 0.0, 0.8333, 0.3751], ["C", 0.0, 0.3333, 0.3751], ["H", 0.1667, 0.6667, 0.351], ["H", 0.3333, 0.0, 0.351], ["H", 0.1667, 0.1667, 0.351], ["H", 0.3333, 0.5, 0.351], ["H", 0.5, 0.8333, 0.351], ["H", 0.5, 0.3333, 0.351], ["H", 0.6667, 0.6667, 0.351], ["H", 0.8333, 0.0, 0.351], ["H", 0.6667, 0.1667, 0.351], ["H", 0.8333, 0.5, 0.351], ["H", 0.0, 0.8333, 0.351], ["H", 0.0, 0.3333, 0.351], ["Si", 0.9972, 0.5, 0.9978], ["Si", 0.1653, 0.8369, 0.9986], ["Si", 0.0005, 0.0037, 0.002], ["Si", 0.1692, 0.339, 0.9989], ["Si", 0.3289, 0.6684, 0.9984], ["Si", 0.3322, 0.172, 0.9999], ["Si", 0.4985, 0.5016, 0.0001], ["Si", 0.6654, 0.8325, 0.0012], ["Si", 0.5014, 0.9969, 0.9998], ["Si", 0.6635, 0.3301, 0.0], ["Si", 0.8288, 0.6634, 0.9992], ["Si", 0.8326, 0.163, 0.9994], ["C", 0.1628, 0.6678, 0.0128], ["C", 0.3339, 0.0016, 0.0129], ["C", 0.1669, 0.1713, 0.0147], ["C", 0.3332, 0.504, 0.0137], ["C", 0.4973, 0.8308, 0.0142], ["C", 0.5004, 0.3357, 0.0142], ["C", 0.666, 0.6662, 0.0142], ["C", 0.8314, 0.9995, 0.0151], ["C", 0.6666, 0.1651, 0.0137], ["C", 0.8314, 0.4985, 0.0133], ["C", 0.9974, 0.8321, 0.0134], ["C", 0.9986, 0.3339, 0.0127], ["Si", 0.1659, 0.6667, 0.0558], ["Si", 0.3333, 0.0001, 0.0559], ["Si", 0.1671, 0.1681, 0.0567], ["Si", 0.3332, 0.5008, 0.0562], ["Si", 0.499, 0.8325, 0.0565], ["Si", 0.5001, 0.3338, 0.0565], ["Si", 0.6666, 0.6664, 0.0566], ["Si", 0.8329, 0.0002, 0.057], ["Si", 0.6667, 0.1664, 0.0563], ["Si", 0.8333, 0.4998, 0.0561], ["Si", 0.9996, 0.8326, 0.0562], ["Si", 0.9997, 0.3336, 0.0558], ["C", 0.1667, 0.5, 0.0706], ["C", 0.3333, 0.8333, 0.0706], ["C", 0.1667, 1.0, 0.0706], ["C", 0.3333, 0.3333, 0.0706], ["C", 0.5, 0.6667, 0.0706], ["C", 0.5, 0.1667, 0.0706], ["C", 0.6667, 0.5, 0.0706], ["C", 0.8333, 0.8333, 0.0706], ["C", 0.6667, 1.0, 0.0706], ["C", 0.8333, 0.3333, 0.0706], ["C", 0.0, 0.6667, 0.0706], ["C", 0.0, 0.1667, 0.0706], ["Si", 0.1667, 0.5, 0.1131], ["Si", 0.3333, 0.8333, 0.1131], ["Si", 0.1667, 1.0, 0.1131], ["Si", 0.3333, 0.3333, 0.1131], ["Si", 0.5, 0.6667, 0.1131], ["Si", 0.5, 0.1667, 0.1131], ["Si", 0.6667, 0.5, 0.1131], ["Si", 0.8333, 0.8333, 0.1131], ["Si", 0.6667, 1.0, 0.1131], ["Si", 0.8333, 0.3333, 0.1131], ["Si", 0.0, 0.6667, 0.1131], ["Si", 0.0, 0.1667, 0.1131], ["C", 0.1667, 0.6667, 0.1272], ["C", 0.3333, 0.0, 0.1272], ["C", 0.1667, 0.1667, 0.1272], ["C", 0.3333, 0.5, 0.1272], ["C", 0.5, 0.8333, 0.1272], ["C", 0.5, 0.3333, 0.1272], ["C", 0.6667, 0.6667, 0.1272], ["C", 0.8333, 0.0, 0.1272], ["C", 0.6667, 0.1667, 0.1272], ["C", 0.8333, 0.5, 0.1272], ["C", 0.0, 0.8333, 0.1272], ["C", 0.0, 0.3333, 0.1272], ["Si", 0.1667, 0.6667, 0.1696], ["Si", 0.3333, 0.0, 0.1696], ["Si", 0.1667, 0.1667, 0.1696], ["Si", 0.3333, 0.5, 0.1696], ["Si", 0.5, 0.8333, 0.1696], ["Si", 0.5, 0.3333, 0.1696], ["Si", 0.6667, 0.6667, 0.1696], ["Si", 0.8333, 0.0, 0.1696], ["Si", 0.6667, 0.1667, 0.1696], ["Si", 0.8333, 0.5, 0.1696], ["Si", 0.0, 0.8333, 0.1696], ["Si", 0.0, 0.3333, 0.1696], ["C", 1.0, 0.5, 0.1836], ["C", 0.1667, 0.8333, 0.1836], ["C", 0.0, 0.0, 0.1836], ["C", 0.1667, 0.3333, 0.1836], ["C", 0.3333, 0.6667, 0.1836], ["C", 0.3333, 0.1667, 0.1836], ["C", 0.5, 0.5, 0.1836], ["C", 0.6667, 0.8333, 0.1836], ["C", 0.5, 1.0, 0.1836], ["C", 0.6667, 0.3333, 0.1836], ["C", 0.8333, 0.6667, 0.1836], ["C", 0.8333, 0.1667, 0.1836], ["Si", 1.0, 0.5, 0.2262], ["Si", 0.1667, 0.8333, 0.2262], ["Si", 0.0, 0.0, 0.2262], ["Si", 0.1667, 0.3333, 0.2262], ["Si", 0.3333, 0.6667, 0.2262], ["Si", 0.3333, 0.1667, 0.2262], ["Si", 0.5, 0.5, 0.2262], ["Si", 0.6667, 0.8333, 0.2262], ["Si", 0.5, 1.0, 0.2262], ["Si", 0.6667, 0.3333, 0.2262], ["Si", 0.8333, 0.6667, 0.2262], ["Si", 0.8333, 0.1667, 0.2262], ["C", 0.1667, 0.6667, 0.2403], ["C", 0.3333, 0.0, 0.2403], ["C", 0.1667, 0.1667, 0.2403], ["C", 0.3333, 0.5, 0.2403], ["C", 0.5, 0.8333, 0.2403], ["C", 0.5, 0.3333, 0.2403], ["C", 0.6667, 0.6667, 0.2403], ["C", 0.8333, 0.0, 0.2403], ["C", 0.6667, 0.1667, 0.2403], ["C", 0.8333, 0.5, 0.2403], ["C", 0.0, 0.8333, 0.2403], ["C", 0.0, 0.3333, 0.2403], ["H", 0.1667, 0.6667, 0.2644], ["H", 0.3333, 0.0, 0.2644], ["H", 0.1667, 0.1667, 0.2644], ["H", 0.3333, 0.5, 0.2644], ["H", 0.5, 0.8333, 0.2644], ["H", 0.5, 0.3333, 0.2644], ["H", 0.6667, 0.6667, 0.2644], ["H", 0.8333, 0.0, 0.2644], ["H", 0.6667, 0.1667, 0.2644], ["H", 0.8333, 0.5, 0.2644], ["H", 0.0, 0.8333, 0.2644], ["H", 0.0, 0.3333, 0.2644], ["O", 0.1798, 0.3547, 0.9624], ["Nb", 0.6576, 0.9513, 0.9312], ["O", 0.38, 0.9966, 0.8415], ["Nb", 0.3637, 0.3084, 0.8745], ["O", 0.3409, 0.5618, 0.7113], ["O", 0.5013, 0.5074, 0.9631], ["O", 0.5351, 0.8463, 0.709], ["Nb", 0.3841, 0.6195, 0.8018], ["O", 0.7645, 0.274, 0.8294], ["O", 0.0371, 0.4972, 0.848], ["Y", 0.983, 0.1361, 0.6831], ["O", 0.821, 0.8415, 0.8423], ["O", 0.5134, 0.686, 0.8362], ["O", 0.6658, 0.8354, 0.9644], ["O", 0.831, 0.9775, 0.9152], ["O", 0.8194, 0.1543, 0.6538], ["O", 0.2477, 0.3464, 0.9024], ["Y", 0.6535, 0.6057, 0.852], ["O", 0.5078, 0.5019, 0.6531], ["Y", 0.2989, 0.7396, 0.7415], ["Nb", 0.6465, 0.4716, 0.6812], ["Nb", 0.3066, 0.9399, 0.8007], ["O", 0.0165, 0.999, 0.6524], ["O", 0.8461, 0.7989, 0.7676], ["O", 0.6743, 0.3396, 0.6513], ["Y", 0.76, 0.5558, 0.7593], ["O", 0.2307, 0.1484, 0.8523], ["Y", 0.0451, 0.5951, 0.8044], ["Y", 0.4269, 0.819, 0.865], ["O", 0.493, 0.7279, 0.7695], ["Nb", 0.2489, 0.0376, 0.6859], ["Y", 0.9356, 0.8465, 0.9322], ["O", 0.2264, 0.1782, 0.7098], ["O", 0.6891, 0.1482, 0.7331], ["O", 0.996, 0.7305, 0.901], ["Y", 0.371, 0.0476, 0.9354], ["Nb", 0.8041, 0.1283, 0.8285], ["O", 0.8824, 0.0313, 0.7265], ["O", 0.5255, 0.7928, 0.9091], ["O", 0.8295, 0.1496, 0.9621], ["O", 0.0323, 0.0198, 0.7981], ["O", 0.6491, 0.8126, 0.6529], ["Y", 0.0538, 0.0149, 0.7484], ["O", 0.5237, 0.3684, 0.8473], ["O", 0.0879, 0.8239, 0.826], ["O", 0.6619, 0.3247, 0.9629], ["Y", 0.996, 0.6988, 0.6828], ["O", 0.0036, 0.5271, 0.6516], ["O", 0.982, 0.303, 0.901], ["O", 0.3799, 0.0146, 0.7096], ["O", 0.002, 0.0124, 0.9659], ["O", 0.1318, 0.0286, 0.9117], ["Y", 0.3437, 0.395, 0.7413], ["O", 0.51, 0.9882, 0.9629], ["O", 0.5347, 0.5274, 0.8957], ["O", 0.8026, 0.5413, 0.7086], ["O", 0.9958, 0.3209, 0.7067], ["Y", 0.6775, 0.9379, 0.7503], ["O", 0.6489, 0.0117, 0.8538], ["O", 0.2982, 0.7328, 0.8211], ["Y", 0.1603, 0.9235, 0.8729], ["O", 0.1793, 0.8623, 0.6536], ["Y", 0.5025, 0.17, 0.748], ["O", 0.0757, 0.9026, 0.707], ["O", 0.2729, 0.4202, 0.8465], ["O", 0.2005, 0.5513, 0.7764], ["O", 0.3335, 0.1834, 0.9639], ["Y", 0.6451, 0.4754, 0.9319], ["Y", 0.9321, 0.2885, 0.7516], ["O", 0.7991, 0.0887, 0.7874], ["O", 0.1631, 0.7959, 0.773], ["O", 0.3034, 0.8764, 0.8996], ["O", 0.1391, 0.6586, 0.7089], ["Y", 0.6378, 0.1473, 0.6825], ["O", 0.6029, 0.6082, 0.7045], ["O", 0.8917, 0.4579, 0.7691], ["O", 0.3087, 0.1027, 0.7832], ["O", 0.3161, 0.6695, 0.9615], ["O", 0.8085, 0.6109, 0.811], ["O", 0.8163, 0.6535, 0.9619], ["O", 0.8056, 0.6358, 0.652], ["Y", 0.0654, 0.1794, 0.9303], ["O", 0.3344, 0.161, 0.6515], ["O", 0.2377, 0.5908, 0.8938], ["O", 0.9993, 0.2201, 0.8406], ["Nb", 0.1178, 0.4163, 0.8704], ["O", 0.5468, 0.2948, 0.7004], ["Y", 0.1911, 0.2408, 0.8103], ["Y", 0.1516, 0.4975, 0.6813], ["Nb", 0.5112, 0.697, 0.6837], ["O", 0.1653, 0.8466, 0.9611], ["O", 0.9902, 0.4995, 0.9604], ["Y", 0.1408, 0.6803, 0.9276], ["O", 0.541, 0.3858, 0.7556], ["O", 0.3762, 0.4454, 0.7913], ["O", 0.4559, 0.9616, 0.7743], ["O", 0.3533, 0.6612, 0.6532], ["O", 0.7395, 0.3984, 0.8982], ["O", 0.1508, 0.3219, 0.6526], ["O", 0.4373, 0.2158, 0.899], ["Nb", 0.9175, 0.8257, 0.81], ["Y", 0.609, 0.2157, 0.8679], ["O", 0.633, 0.102, 0.9117], ["Y", 0.8244, 0.3111, 0.9315], ["Y", 0.3773, 0.5528, 0.9293], ["O", 0.1283, 0.2504, 0.7616], ["O", 0.4959, 0.9983, 0.6513]]}, "structure_after_r2scan": {"lattice_angstrom": [[9.228, 5.328, 0.0], [-9.228, 5.328, 0.0], [0.0, 0.0, 44.532]], "sites_fractional": [["Si", 0.9996, 0.5042, 0.6154], ["Si", 0.1709, 0.8394, 0.6164], ["Si", 0.0037, 0.9989, 0.6164], ["Si", 0.1629, 0.3293, 0.6159], ["Si", 0.3387, 0.6677, 0.6154], ["Si", 0.3335, 0.1664, 0.6146], ["Si", 0.499, 0.4989, 0.6156], ["Si", 0.6666, 0.8324, 0.6153], ["Si", 0.498, 0.9984, 0.615], ["Si", 0.6686, 0.3341, 0.6139], ["Si", 0.8277, 0.6615, 0.6149], ["Si", 0.8304, 0.1658, 0.6166], ["C", 0.1711, 0.6704, 0.6026], ["C", 0.3336, 0.001, 0.6007], ["C", 0.1669, 0.1661, 0.6012], ["C", 0.3318, 0.4975, 0.602], ["C", 0.5016, 0.8335, 0.6011], ["C", 0.5005, 0.3338, 0.6015], ["C", 0.6647, 0.6659, 0.6011], ["C", 0.8349, 0.0002, 0.6028], ["C", 0.6662, 0.166, 0.6013], ["C", 0.8333, 0.5001, 0.6003], ["C", 0.9986, 0.8299, 0.6024], ["C", 0.9977, 0.3338, 0.6022], ["Si", 0.1679, 0.6678, 0.5594], ["Si", 0.333, 0.9998, 0.5587], ["Si", 0.1665, 0.1665, 0.559], ["Si", 0.3329, 0.4993, 0.5592], ["Si", 0.5001, 0.8331, 0.5588], ["Si", 0.4998, 0.3334, 0.5588], ["Si", 0.6662, 0.6665, 0.5588], ["Si", 0.8337, 0.0001, 0.5595], ["Si", 0.6669, 0.1666, 0.5589], ["Si", 0.8335, 0.4999, 0.5585], ["Si", 0.9997, 0.8326, 0.5594], ["Si", 0.9991, 0.3332, 0.5594], ["C", 0.1667, 0.5, 0.5448], ["C", 0.3333, 0.8333, 0.5448], ["C", 0.1667, 1.0, 0.5448], ["C", 0.3333, 0.3333, 0.5448], ["C", 0.5, 0.6667, 0.5448], ["C", 0.5, 0.1667, 0.5448], ["C", 0.6667, 0.5, 0.5448], ["C", 0.8333, 0.8333, 0.5448], ["C", 0.6667, 1.0, 0.5448], ["C", 0.8333, 0.3333, 0.5448], ["C", 0.0, 0.6667, 0.5448], ["C", 0.0, 0.1667, 0.5448], ["Si", 0.1667, 0.5, 0.5023], ["Si", 0.3333, 0.8333, 0.5023], ["Si", 0.1667, 1.0, 0.5023], ["Si", 0.3333, 0.3333, 0.5023], ["Si", 0.5, 0.6667, 0.5023], ["Si", 0.5, 0.1667, 0.5023], ["Si", 0.6667, 0.5, 0.5023], ["Si", 0.8333, 0.8333, 0.5023], ["Si", 0.6667, 1.0, 0.5023], ["Si", 0.8333, 0.3333, 0.5023], ["Si", 0.0, 0.6667, 0.5023], ["Si", 0.0, 0.1667, 0.5023], ["C", 0.1667, 0.6667, 0.4881], ["C", 0.3333, 0.0, 0.4881], ["C", 0.1667, 0.1667, 0.4881], ["C", 0.3333, 0.5, 0.4881], ["C", 0.5, 0.8333, 0.4881], ["C", 0.5, 0.3333, 0.4881], ["C", 0.6667, 0.6667, 0.4881], ["C", 0.8333, 0.0, 0.4881], ["C", 0.6667, 0.1667, 0.4881], ["C", 0.8333, 0.5, 0.4881], ["C", 0.0, 0.8333, 0.4881], ["C", 0.0, 0.3333, 0.4881], ["Si", 0.1667, 0.6667, 0.4458], ["Si", 0.3333, 0.0, 0.4458], ["Si", 0.1667, 0.1667, 0.4458], ["Si", 0.3333, 0.5, 0.4458], ["Si", 0.5, 0.8333, 0.4458], ["Si", 0.5, 0.3333, 0.4458], ["Si", 0.6667, 0.6667, 0.4458], ["Si", 0.8333, 0.0, 0.4458], ["Si", 0.6667, 0.1667, 0.4458], ["Si", 0.8333, 0.5, 0.4458], ["Si", 0.0, 0.8333, 0.4458], ["Si", 0.0, 0.3333, 0.4458], ["C", 1.0, 0.5, 0.4318], ["C", 0.1667, 0.8333, 0.4318], ["C", 0.0, 0.0, 0.4318], ["C", 0.1667, 0.3333, 0.4318], ["C", 0.3333, 0.6667, 0.4318], ["C", 0.3333, 0.1667, 0.4318], ["C", 0.5, 0.5, 0.4318], ["C", 0.6667, 0.8333, 0.4318], ["C", 0.5, 1.0, 0.4318], ["C", 0.6667, 0.3333, 0.4318], ["C", 0.8333, 0.6667, 0.4318], ["C", 0.8333, 0.1667, 0.4318], ["Si", 1.0, 0.5, 0.3892], ["Si", 0.1667, 0.8333, 0.3892], ["Si", 0.0, 0.0, 0.3892], ["Si", 0.1667, 0.3333, 0.3892], ["Si", 0.3333, 0.6667, 0.3892], ["Si", 0.3333, 0.1667, 0.3892], ["Si", 0.5, 0.5, 0.3892], ["Si", 0.6667, 0.8333, 0.3892], ["Si", 0.5, 1.0, 0.3892], ["Si", 0.6667, 0.3333, 0.3892], ["Si", 0.8333, 0.6667, 0.3892], ["Si", 0.8333, 0.1667, 0.3892], ["C", 0.1667, 0.6667, 0.3751], ["C", 0.3333, 0.0, 0.3751], ["C", 0.1667, 0.1667, 0.3751], ["C", 0.3333, 0.5, 0.3751], ["C", 0.5, 0.8333, 0.3751], ["C", 0.5, 0.3333, 0.3751], ["C", 0.6667, 0.6667, 0.3751], ["C", 0.8333, 0.0, 0.3751], ["C", 0.6667, 0.1667, 0.3751], ["C", 0.8333, 0.5, 0.3751], ["C", 0.0, 0.8333, 0.3751], ["C", 0.0, 0.3333, 0.3751], ["H", 0.1667, 0.6667, 0.351], ["H", 0.3333, 0.0, 0.351], ["H", 0.1667, 0.1667, 0.351], ["H", 0.3333, 0.5, 0.351], ["H", 0.5, 0.8333, 0.351], ["H", 0.5, 0.3333, 0.351], ["H", 0.6667, 0.6667, 0.351], ["H", 0.8333, 0.0, 0.351], ["H", 0.6667, 0.1667, 0.351], ["H", 0.8333, 0.5, 0.351], ["H", 0.0, 0.8333, 0.351], ["H", 0.0, 0.3333, 0.351], ["Si", 0.9985, 0.5001, 0.9984], ["Si", 0.1657, 0.8355, 0.9988], ["Si", 0.0012, 0.0028, 0.0022], ["Si", 0.1691, 0.3378, 0.9993], ["Si", 0.3306, 0.6674, 0.9988], ["Si", 0.332, 0.1709, 0.0], ["Si", 0.4995, 0.5, 0.0002], ["Si", 0.6658, 0.8315, 0.0015], ["Si", 0.5027, 0.9966, 0.9997], ["Si", 0.6649, 0.3293, 0.0002], ["Si", 0.8291, 0.6626, 0.9995], ["Si", 0.833, 0.1617, 1.0], ["C", 0.1645, 0.6674, 0.0129], ["C", 0.3345, 0.0009, 0.0127], ["C", 0.1672, 0.1704, 0.0149], ["C", 0.3342, 0.5028, 0.0137], ["C", 0.4981, 0.8305, 0.0143], ["C", 0.5009, 0.3342, 0.0141], ["C", 0.6662, 0.6653, 0.0143], ["C", 0.8322, 0.9983, 0.0152], ["C", 0.6672, 0.1644, 0.0139], ["C", 0.8322, 0.4981, 0.0134], ["C", 0.9981, 0.8314, 0.0134], ["C", 0.9989, 0.3333, 0.0128], ["Si", 0.1661, 0.6667, 0.0559], ["Si", 0.3335, 0.9999, 0.0559], ["Si", 0.1671, 0.168, 0.0567], ["Si", 0.3335, 0.5006, 0.0562], ["Si", 0.4991, 0.8324, 0.0565], ["Si", 0.5002, 0.3336, 0.0564], ["Si", 0.6666, 0.6662, 0.0566], ["Si", 0.8329, 0.9999, 0.057], ["Si", 0.6668, 0.1662, 0.0564], ["Si", 0.8333, 0.4997, 0.0561], ["Si", 0.9995, 0.8323, 0.0563], ["Si", 0.9996, 0.3333, 0.0559], ["C", 0.1667, 0.5, 0.0706], ["C", 0.3333, 0.8333, 0.0706], ["C", 0.1667, 1.0, 0.0706], ["C", 0.3333, 0.3333, 0.0706], ["C", 0.5, 0.6667, 0.0706], ["C", 0.5, 0.1667, 0.0706], ["C", 0.6667, 0.5, 0.0706], ["C", 0.8333, 0.8333, 0.0706], ["C", 0.6667, 1.0, 0.0706], ["C", 0.8333, 0.3333, 0.0706], ["C", 0.0, 0.6667, 0.0706], ["C", 0.0, 0.1667, 0.0706], ["Si", 0.1667, 0.5, 0.1131], ["Si", 0.3333, 0.8333, 0.1131], ["Si", 0.1667, 1.0, 0.1131], ["Si", 0.3333, 0.3333, 0.1131], ["Si", 0.5, 0.6667, 0.1131], ["Si", 0.5, 0.1667, 0.1131], ["Si", 0.6667, 0.5, 0.1131], ["Si", 0.8333, 0.8333, 0.1131], ["Si", 0.6667, 1.0, 0.1131], ["Si", 0.8333, 0.3333, 0.1131], ["Si", 0.0, 0.6667, 0.1131], ["Si", 0.0, 0.1667, 0.1131], ["C", 0.1667, 0.6667, 0.1272], ["C", 0.3333, 0.0, 0.1272], ["C", 0.1667, 0.1667, 0.1272], ["C", 0.3333, 0.5, 0.1272], ["C", 0.5, 0.8333, 0.1272], ["C", 0.5, 0.3333, 0.1272], ["C", 0.6667, 0.6667, 0.1272], ["C", 0.8333, 0.0, 0.1272], ["C", 0.6667, 0.1667, 0.1272], ["C", 0.8333, 0.5, 0.1272], ["C", 0.0, 0.8333, 0.1272], ["C", 0.0, 0.3333, 0.1272], ["Si", 0.1667, 0.6667, 0.1696], ["Si", 0.3333, 0.0, 0.1696], ["Si", 0.1667, 0.1667, 0.1696], ["Si", 0.3333, 0.5, 0.1696], ["Si", 0.5, 0.8333, 0.1696], ["Si", 0.5, 0.3333, 0.1696], ["Si", 0.6667, 0.6667, 0.1696], ["Si", 0.8333, 0.0, 0.1696], ["Si", 0.6667, 0.1667, 0.1696], ["Si", 0.8333, 0.5, 0.1696], ["Si", 0.0, 0.8333, 0.1696], ["Si", 0.0, 0.3333, 0.1696], ["C", 1.0, 0.5, 0.1836], ["C", 0.1667, 0.8333, 0.1836], ["C", 0.0, 0.0, 0.1836], ["C", 0.1667, 0.3333, 0.1836], ["C", 0.3333, 0.6667, 0.1836], ["C", 0.3333, 0.1667, 0.1836], ["C", 0.5, 0.5, 0.1836], ["C", 0.6667, 0.8333, 0.1836], ["C", 0.5, 1.0, 0.1836], ["C", 0.6667, 0.3333, 0.1836], ["C", 0.8333, 0.6667, 0.1836], ["C", 0.8333, 0.1667, 0.1836], ["Si", 1.0, 0.5, 0.2262], ["Si", 0.1667, 0.8333, 0.2262], ["Si", 0.0, 0.0, 0.2262], ["Si", 0.1667, 0.3333, 0.2262], ["Si", 0.3333, 0.6667, 0.2262], ["Si", 0.3333, 0.1667, 0.2262], ["Si", 0.5, 0.5, 0.2262], ["Si", 0.6667, 0.8333, 0.2262], ["Si", 0.5, 1.0, 0.2262], ["Si", 0.6667, 0.3333, 0.2262], ["Si", 0.8333, 0.6667, 0.2262], ["Si", 0.8333, 0.1667, 0.2262], ["C", 0.1667, 0.6667, 0.2403], ["C", 0.3333, 0.0, 0.2403], ["C", 0.1667, 0.1667, 0.2403], ["C", 0.3333, 0.5, 0.2403], ["C", 0.5, 0.8333, 0.2403], ["C", 0.5, 0.3333, 0.2403], ["C", 0.6667, 0.6667, 0.2403], ["C", 0.8333, 0.0, 0.2403], ["C", 0.6667, 0.1667, 0.2403], ["C", 0.8333, 0.5, 0.2403], ["C", 0.0, 0.8333, 0.2403], ["C", 0.0, 0.3333, 0.2403], ["H", 0.1667, 0.6667, 0.2644], ["H", 0.3333, 0.0, 0.2644], ["H", 0.1667, 0.1667, 0.2644], ["H", 0.3333, 0.5, 0.2644], ["H", 0.5, 0.8333, 0.2644], ["H", 0.5, 0.3333, 0.2644], ["H", 0.6667, 0.6667, 0.2644], ["H", 0.8333, 0.0, 0.2644], ["H", 0.6667, 0.1667, 0.2644], ["H", 0.8333, 0.5, 0.2644], ["H", 0.0, 0.8333, 0.2644], ["H", 0.0, 0.3333, 0.2644], ["O", 0.1785, 0.3531, 0.9628], ["Nb", 0.6686, 0.954, 0.9317], ["O", 0.3924, 0.9967, 0.8413], ["Nb", 0.3759, 0.3087, 0.8759], ["O", 0.3473, 0.5707, 0.7106], ["O", 0.5046, 0.504, 0.9631], ["O", 0.5377, 0.8557, 0.708], ["Nb", 0.396, 0.6271, 0.8003], ["O", 0.7841, 0.2821, 0.8316], ["O", 0.0614, 0.5019, 0.8467], ["Y", 0.9777, 0.1365, 0.6828], ["O", 0.832, 0.8347, 0.8432], ["O", 0.5213, 0.6876, 0.8352], ["O", 0.6652, 0.833, 0.9646], ["O", 0.8416, 0.9769, 0.9162], ["O", 0.8187, 0.1592, 0.654], ["O", 0.2602, 0.3477, 0.9037], ["Y", 0.6576, 0.6021, 0.851], ["O", 0.5066, 0.5028, 0.653], ["Y", 0.3035, 0.744, 0.7397], ["Nb", 0.6466, 0.4753, 0.6805], ["Nb", 0.3188, 0.9408, 0.8009], ["O", 0.0187, 0.0023, 0.6529], ["O", 0.8622, 0.7954, 0.7677], ["O", 0.6732, 0.3408, 0.6511], ["Y", 0.765, 0.5538, 0.7594], ["O", 0.2431, 0.146, 0.8543], ["Y", 0.0554, 0.5974, 0.8037], ["Y", 0.439, 0.8214, 0.865], ["O", 0.507, 0.7345, 0.7682], ["Nb", 0.2447, 0.0392, 0.6858], ["Y", 0.9476, 0.8439, 0.9332], ["O", 0.2294, 0.1795, 0.7111], ["O", 0.6917, 0.1613, 0.7321], ["O", 0.0068, 0.7295, 0.9012], ["Y", 0.3719, 0.0468, 0.9359], ["Nb", 0.8179, 0.1333, 0.8289], ["O", 0.8819, 0.0395, 0.7277], ["O", 0.535, 0.7956, 0.9091], ["O", 0.8298, 0.1461, 0.9626], ["O", 0.0352, 0.0195, 0.7991], ["O", 0.6542, 0.8184, 0.6526], ["Y", 0.0503, 0.0153, 0.7488], ["O", 0.534, 0.3636, 0.848], ["O", 0.1004, 0.8245, 0.8255], ["O", 0.6665, 0.3228, 0.963], ["Y", 0.9959, 0.6991, 0.6826], ["O", 0.0026, 0.5253, 0.6518], ["O", 0.9959, 0.3077, 0.9015], ["O", 0.3767, 0.0146, 0.7091], ["O", 0.0055, 0.011, 0.9661], ["O", 0.1462, 0.0271, 0.9124], ["Y", 0.3393, 0.3995, 0.7414], ["O", 0.5122, 0.9886, 0.9628], ["O", 0.544, 0.5289, 0.8953], ["O", 0.8011, 0.5411, 0.7083], ["O", 0.0253, 0.3269, 0.7088], ["Y", 0.6734, 0.9542, 0.7502], ["O", 0.6614, 0.013, 0.8533], ["O", 0.312, 0.7398, 0.8197], ["Y", 0.1662, 0.9179, 0.8732], ["O", 0.1774, 0.8612, 0.6536], ["Y", 0.4988, 0.1757, 0.7469], ["O", 0.0712, 0.9033, 0.7069], ["O", 0.289, 0.4165, 0.848], ["O", 0.2131, 0.5565, 0.7748], ["O", 0.3305, 0.1808, 0.9639], ["Y", 0.6491, 0.4711, 0.932], ["Y", 0.9409, 0.2908, 0.752], ["O", 0.8061, 0.0983, 0.7874], ["O", 0.1757, 0.7996, 0.7728], ["O", 0.3134, 0.877, 0.8995], ["O", 0.1386, 0.6583, 0.7085], ["Y", 0.6295, 0.1474, 0.6817], ["O", 0.6107, 0.6195, 0.7033], ["O", 0.9009, 0.4609, 0.7689], ["O", 0.316, 0.1049, 0.7849], ["O", 0.3199, 0.6681, 0.9617], ["O", 0.8166, 0.6083, 0.8111], ["O", 0.8178, 0.6523, 0.962], ["O", 0.8059, 0.6372, 0.6518], ["Y", 0.0775, 0.1784, 0.931], ["O", 0.3345, 0.1605, 0.6517], ["O", 0.2496, 0.5921, 0.8937], ["O", 0.0139, 0.2215, 0.8411], ["Nb", 0.1322, 0.4156, 0.8706], ["O", 0.543, 0.2982, 0.6999], ["Y", 0.207, 0.2375, 0.8112], ["Y", 0.1564, 0.5005, 0.6803], ["Nb", 0.516, 0.7052, 0.6832], ["O", 0.1641, 0.8427, 0.9611], ["O", 0.9949, 0.5019, 0.9609], ["Y", 0.1501, 0.6784, 0.9281], ["O", 0.5404, 0.3913, 0.7549], ["O", 0.3826, 0.4494, 0.7917], ["O", 0.4677, 0.9694, 0.7731], ["O", 0.3556, 0.6637, 0.6529], ["O", 0.7548, 0.4017, 0.8991], ["O", 0.1481, 0.3205, 0.6525], ["O", 0.4562, 0.2263, 0.9017], ["Nb", 0.9279, 0.8233, 0.8103], ["Y", 0.6239, 0.2203, 0.8693], ["O", 0.6485, 0.1051, 0.9116], ["Y", 0.8364, 0.3134, 0.9326], ["Y", 0.3892, 0.5586, 0.9296], ["O", 0.1331, 0.251, 0.7637], ["O", 0.4936, 0.9948, 0.651]]}, "definitions": "The barrier for holes is the channel's valence edge less the insulator's, and that for electrons is the insulator's conduction edge less the channel's. By our own rule, the glass's valence edge passes over one filled level for every 20 anions, which in oxides usually puts it 0.2 to 0.7 eV under the highest, and with nitrogen can put it further. Its conduction edge passes over up to as many empty levels that are spread over fewer than ten atoms.", "run_times": ["r²SCAN and HSE06 on the channel's crystal (8 atoms): 8 s on 16 vCPUs (Intel Xeon).", "melt, quench and vibrations of the glass with PET-MAD, 6 runs (101 atoms): 1,978 to 2,831 s each on 4 vCPUs (AMD EPYC).", "r²SCAN relaxation of the glass in the DFT code, 6 runs (101 atoms): 98 to 548 s each on 16 vCPUs (AMD EPYC, Intel Xeon).", "levels of the glass in the DFT code, once with HSE06 and twice with dielectric-dependent PBE0, 6 runs (101 atoms): 215 to 420 s each on 16 vCPUs (AMD EPYC, Intel Xeon).", "melt and quench of the insulator on the channel with PET-MAD, 10 runs (275 atoms): 1,303 to 2,645 s each on 16 vCPUs (AMD EPYC).", "r²SCAN relaxation of the stack in the DFT code, 10 runs (371 atoms): 199 to 334 s each on 16 vCPUs (AMD EPYC, Intel Xeon)."]}